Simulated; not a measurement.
{"formula": "CaV2O6", "space_group": "C2/m", "property": "an insulator's gap by GW with its levels iterated, and r²SCAN's screening held", "method": {"name": "evGW₀, starting from the crystal as relaxed in r²SCAN", "program": "VASP 6.6.1; our DFT code", "as_run": ["evGW₀, by VASP on top of our DFT code's G₀W₀, on the structure that r²SCAN relaxed in our DFT code, without spin–orbit coupling or phonons. The levels in G are iterated, while the orbitals and the screening stay r²SCAN's."], "by_quantity": ["band gap, least direct gap: evGW₀"], "in_general": "The quasiparticle levels are put back into the Green's function until they reproduce themselves, while the orbitals and the screening stay r²SCAN's. That suits s and p semiconductors, and fails where r²SCAN's bands are poor. Spin–orbit coupling and phonons are left out. On nine simple solids it missed measured gaps, with phonons' effect removed, by 0.1 eV on average and 0.4 at worst. Those tests extrapolated the basis, where this calculation takes our DFT code's correction for it, and their errors needn't hold where compact d or f levels form a band edge. Our DFT code calculates the first step and VASP the further cycles. Our own scripts extrapolate the first step in k-points, apply our DFT code's correction for the incomplete basis, add the cycles' change, and interpolate onto denser bands."}, "notes": ["evGW₀, by VASP on top of our DFT code's G₀W₀, on the structure that r²SCAN relaxed in our DFT code, without spin–orbit coupling or phonons. The levels in G are iterated, while the orbitals and the screening stay r²SCAN's."], "caution": "Some of these results are doubtful; see the notes after them.", "values": {"band_gap_by_evGW₀_in_eV": 5.45, "least_direct_gap_by_evGW₀_in_eV": 5.52}, "structure": {"cell": {"a": 10.114, "b": 3.636, "c": 7.131, "beta": 103.5}, "sites": [["Ca", "2a", 0, 0, 0], ["V", "4i", 0.2362, 0, 0.6712], ["O", "4i", 0.0902, 0, 0.7284], ["O", "4i", 0.246, 0, 0.3964], ["O", "4i", 0.3601, 0, 0.874]], "relaxed_in": "r²SCAN", "starting_structure": "a calculated one from the Materials Project"}, "notes_on_the_results": {"notes": ["Band gap by evGW₀: 5.45 eV, indirect, from the zone-boundary point k = (1, 0, 0) to the zone-boundary point k = (0.5, 0.5, 0). The least direct gap is 5.52 eV, at the zone-boundary point k = (1, 0, 0). Here k is in the reciprocal axes of the conventional cell.", "Between the two edge states r²SCAN gives a gap of 3.20 eV, one step of GW from it gives 4.88 and evGW₀ gives 5.45.", "One step keeps only the share Z of the correction, 0.73 at the top and 0.73 at the bottom.", "Convergence: the first step is our DFT code's, extrapolated in its k-mesh, and with that program's own correction for its incomplete basis, which VASP's cycles lack. What the cycles add to it is VASP's, on 24 k-points with the screening cut off at 100 eV. The numerical error is about ±0.29 eV, its largest part from the first step. That error's share from the basis isn't measured for this crystal, but is taken as 40% of G₀W₀'s correction for it, and at least 0.25 eV, with more for the cycles.", "The compact d levels of V converge very slowly with the basis in GW, so where they form a band edge, the gap rests on our DFT code's correction for that basis, and may be off by a few tenths of an eV. But its accuracy isn't established for V, where the error may be larger."], "on_the_method": {"caveats": ["The compact d levels of V converge very slowly with the basis in GW, so where they form a band edge, the gap rests on our DFT code's correction for that basis, and may be off by a few tenths of an eV. But its accuracy isn't established for V, where the error may be larger.", "The numerical error is about ±0.29 eV, its largest part from the first step. That error's share from the basis isn't measured for this crystal, but is taken as 40% of G₀W₀'s correction for it, and at least 0.25 eV, with more for the cycles."], "uncertainty_of_the_calculation": {"band gap": "0.29 eV"}}}, "run_times": {"this_calculation": ["Our DFT code, G₀W₀@r²SCAN quasiparticle energies with their ground state, 2 runs (9 atoms, 326 bands, 100 eV screening cutoff): 31 s (24 k-points) and 61 s (48 k-points) on 4 vCPUs (Intel Xeon).", "Our DFT code, G₀W₀@r²SCAN quasiparticle energies without the basis correction, with their ground state (9 atoms, 48 k-points, 326 bands, 100 eV screening cutoff): 40 s on 4 vCPUs (Intel Xeon).", "Our DFT code, G₀W₀@r²SCAN quasiparticle energies with the basis correction, with their ground state (9 atoms, 48 k-points, 230 bands, 101 eV screening cutoff): 41 s on 4 vCPUs (Intel Xeon).", "Our DFT code, r²SCAN single point with band energies (9 atoms, 100 k-points, bands at 15 k-points): 11 s on 4 vCPUs (Intel Xeon)."]}}